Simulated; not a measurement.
{"formula": "Zr5Si3N", "space_group": "P6_3/mcm", "property": "plasma frequency and Fermi velocity", "method": {"name": "r²SCAN", "program": "The DFT code and BoltzTraP2 26.3.1", "known_error": "In our tests on 28 metals, its plasma frequencies missed the measured ones by 13% in the median and were mostly too high, most of all in the magnets Fe and FeSn, at 1.7 and 2.6 times the measured."}, "notes": ["BoltzTraP2 interpolated the bands from 171 irreducible k-points. The sums over the Fermi surface are at 300 K, without spin–orbit coupling. The plasma frequency is Drude's, unscreened. All electrons are taken to have one mean free path λ, which isn't calculated. Correlations that make electrons heavier are left out."], "values": {"plasma_frequency_eV": 2.62, "rms_fermi_velocity_1e5_m_per_s": 3.68, "resistivity_times_mean_free_path_1e-16_ohm_m2": 27.4, "lowest_plasma_frequency_eV": 2.24, "highest_plasma_frequency_eV": 3.27, "resistivity_times_mean_free_path_along_best_axis_1e-16_ohm_m2": 19.0, "resistivity_times_mean_free_path_along_worst_axis_1e-16_ohm_m2": 35.2}, "structure": {"cell": {"a": 7.92, "c": 5.613}, "sites": [["Zr", "4d", "1/3", "2/3", 0], ["Zr", "6g", 0.2335, 0, 0.25], ["Si", "6g", 0.5945, 0, 0.25], ["N", "2b", 0, 0, 0]], "relaxed_in": "r²SCAN", "starting_structure": "a calculated one from the Materials Project"}, "ground_state": {"method": "r²SCAN", "program": "dft", "energy_above_hull_meV_per_atom": 0, "magnetic_order": "none"}, "notes_on_the_results": {"notes": ["The plasma frequency is 2.24 eV in the ab plane and 3.27 along c, with a root mean square of 2.62. On their own k-mesh, these sums have 0.33 states per eV and atom at the Fermi level.", "The resistivity times λ is 35.2 × 10⁻¹⁶ Ω m² in the ab plane and 19.0 along c, with a harmonic mean of 27.4."]}, "run_times": {"this_property": ["r²SCAN single point with band energies, 5 runs (18 atoms, 175 k-points): from 10 s (bands at 35 k-points) to 26 s (bands at 320 k-points) on 16 vCPUs (AMD EPYC), summing to 91 s.", "BoltzTraP2, band interpolation and Boltzmann transport, 3 runs (18 atoms, 8 bands): from 2 s (35 irreducible k-points) to 2 s (171 irreducible k-points) on 4 vCPUs (Intel Xeon), summing to 6 s.", "Together these used 25 vCPU-minutes."]}}